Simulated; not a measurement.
{"formula": "ScPt2Cu", "space_group": "Pmmm", "property": "plasma frequency and Fermi velocity", "method": {"name": "r²SCAN", "program": "The DFT code and BoltzTraP2 26.3.1", "known_error": "In our tests on 28 metals, its plasma frequencies missed the measured ones by 13% in the median and were mostly too high, most of all in the magnets Fe and FeSn, at 1.7 and 2.6 times the measured."}, "notes": ["BoltzTraP2 interpolated the bands from 539 irreducible k-points. The sums over the Fermi surface are at 300 K, without spin–orbit coupling. The plasma frequency is Drude's, unscreened. All electrons are taken to have one mean free path λ, which isn't calculated. Correlations that make electrons heavier are left out."], "structure": {"cell": {"a": 2.992, "b": 3.588, "c": 5.696}, "sites": [["Sc", "1a", 0, 0, 0], ["Pt", "2t", 0.5, 0.5, 0.2626], ["Cu", "1c", 0, 0, 0.5]], "relaxed_in": "r²SCAN", "starting_structure": "a calculated one from the Alexandria database"}, "values": {"plasma_frequency_eV": 5.09, "rms_fermi_velocity_1e5_m_per_s": 7.41, "resistivity_times_mean_free_path_1e-16_ohm_m2": 15.4, "lowest_plasma_frequency_eV": 4.43, "highest_plasma_frequency_eV": 5.57, "resistivity_times_mean_free_path_along_best_axis_1e-16_ohm_m2": 13.2, "resistivity_times_mean_free_path_along_worst_axis_1e-16_ohm_m2": 22.2}, "ground_state": {"method": "r²SCAN", "program": "dft", "energy_above_hull_meV_per_atom": 81, "magnetic_order": "none"}, "notes_on_the_results": {"notes": ["The plasma frequency is 5.57 eV along b, 5.20 along a and 4.43 along c, with a root mean square of 5.09. On their own k-mesh, these sums have 0.28 states per eV and atom at the Fermi level.", "The resistivity times λ is 13.2 × 10⁻¹⁶ Ω m² along b, 13.5 along a and 22.2 along c, with a harmonic mean of 15.4.", "The remaining notes are on the crystal's structure and ground state.", "The crystal lies 81 meV per atom above another structure of this formula, one from OQMD in space group P4/mmm."]}, "run_times": {"this_property": ["r²SCAN single point with band energies, 3 runs (4 atoms, 720 k-points): from 6 s (bands at 210 k-points) to 9 s (bands at 320 k-points) on 4 vCPUs (AMD EPYC), summing to 23 s.", "BoltzTraP2, band interpolation and Boltzmann transport, 2 runs (4 atoms, 5 bands): 7 s (210 irreducible k-points) and 7 s (539 irreducible k-points) on 4 vCPUs (AMD EPYC).", "Together these used 2.5 vCPU-minutes."]}}